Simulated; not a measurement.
{"series": "Loss of NH2 from MCl(NH2) as a radical, in the gas", "what_changes": "the central atom, M", "about": "These values are gathered from the members' own records, and the series may have further members that aren't given here. A pair of members is compared in the methods that have both. The methods disagree on it if two put it in opposite orders, each by more than any stated margin, and it's otherwise too close to tell if one is within that margin. Signs are counted likewise. A percentage is null where the mean size is within the margin. Agreement between methods doesn't show that they're right.", "quantities": [{"quantity": "the reaction's enthalpy at 298 K, in kJ/mol", "methods_and_checks": ["Single points, in Gaussian bases, on PBE0-D3(BJ) structures, with shared vibrational and spin–orbit terms. CCSD(T) is in a triple-zeta basis, with MP2's correction to quadruple zeta. A member may never have been made. The check that follows covers only the members that are marked as within it. On 36 measured main-group bond enthalpies (nearly all to H, halogens or alkyls, and none of them to Ga or In), ωB97M-V is off by a mean of 10 kJ/mol (3.1%), and passes the marks that were set beforehand."], "members": [{"member": "MgCl(NH2)", "ωB97M-V": 354.2, "PBE0-D3(BJ)": 327.8, "r²SCAN-D4": 324.8, "ωB97M(2)": 339.2, "CCSD(T)": 347.6}, {"member": "ZnCl(NH2)", "ωB97M-V": 344.9, "PBE0-D3(BJ)": 330.6, "r²SCAN-D4": 327.6, "ωB97M(2)": 349.9, "CCSD(T)": 354.9}, {"member": "SeCl(NH2)", "ωB97M-V": 257.4, "PBE0-D3(BJ)": 258.3, "r²SCAN-D4": 249.3, "ωB97M(2)": 264.8, "CCSD(T)": 253.8}, {"member": "TeCl(NH2)", "note": "TeCl has a degenerate ground state, whose spin–orbit lowering (about 22 kJ/mol to first order) is treated only roughly, and may be missed in part or wholly. Every method shares that error.", "ωB97M-V": 232.1, "PBE0-D3(BJ)": 231.9, "r²SCAN-D4": 222.7, "ωB97M(2)": 240.5, "CCSD(T)": 231.5}], "agreement": {"margin": 4.0, "all methods": {"on_each_member's_sign": {"agree": 4, "disagree": 0}, "on_each_pair's_order": {"agree": 5, "disagree": 1}}, "PBE0-D3(BJ) against ωB97M-V": {"on_each_member's_sign": {"agree": 4, "disagree": 0}, "on_each_pair's_order": {"agree": 5, "disagree": 0, "too_close_to_tell": 1}, "mean_difference": -10.0, "mean_absolute_difference_as_percent_of_the_mean_size": 3.5, "mean_absolute_difference_in_changes_between_members_as_percent_of_their_mean_size": 21.2}, "r²SCAN-D4 against ωB97M-V": {"on_each_member's_sign": {"agree": 4, "disagree": 0}, "on_each_pair's_order": {"agree": 5, "disagree": 0, "too_close_to_tell": 1}, "mean_difference": -16.0, "mean_absolute_difference_as_percent_of_the_mean_size": 5.4, "mean_absolute_difference_in_changes_between_members_as_percent_of_their_mean_size": 15.8}, "ωB97M(2) against ωB97M-V": {"on_each_member's_sign": {"agree": 4, "disagree": 0}, "on_each_pair's_order": {"agree": 5, "disagree": 1}, "mean_difference": 1.45, "mean_absolute_difference_as_percent_of_the_mean_size": 3.0, "mean_absolute_difference_in_changes_between_members_as_percent_of_their_mean_size": 16.0}, "CCSD(T) against ωB97M-V": {"on_each_member's_sign": {"agree": 4, "disagree": 0}, "on_each_pair's_order": {"agree": 5, "disagree": 1}, "mean_difference": -0.2, "mean_absolute_difference_as_percent_of_the_mean_size": 1.7, "mean_absolute_difference_in_changes_between_members_as_percent_of_their_mean_size": 11.6}}}, {"quantity": "the length of the bond that breaks, in Å", "methods_and_checks": ["Relaxed in PBE0-D3(BJ), in the DFT code. On 33 measured gas-phase bond lengths, PBE0-D3(BJ) is off by a mean of 0.009 Å (0.5%), and passes the marks that were set beforehand."], "members": [{"member": "MgCl(NH2)", "PBE0-D3(BJ)": 1.874}, {"member": "ZnCl(NH2)", "PBE0-D3(BJ)": 1.801}, {"member": "SeCl(NH2)", "PBE0-D3(BJ)": 1.783}, {"member": "TeCl(NH2)", "PBE0-D3(BJ)": 1.97}]}]}